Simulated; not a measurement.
{"formula": "AlAs", "crystal": "AlAs", "space_group": "F-43m", "property": "how much a point defect lowers the lattice thermal conductivity", "of": {"defect": "Ge on As's site", "site": "4c (0.25, 0.25, 0.25)", "charge": 1, "unpaired_electrons": 2, "guest's_distance_from_that_site_in_r²SCAN_Å": 0.06, "masses_amu": {"Ge": 72.6, "As": 74.9}, "1e20_per_cm3_as_percent_of_the_atoms": 0.23}, "series": ["Defects on As's site in AlAs, at a charge of +1, as scatterers of heat", "Ge on As's site in AlAs, at each charge, as a scatterer of heat", "Ge on As's site in different crystals, at a charge of +1, as a scatterer of heat"], "method": {"programs": "VASP 6.6.1 for the forces, phono3py 4.13 for three-phonon scattering and the Boltzmann equation, FourPhonon 1.3 for four-phonon scattering, and our own scripts for the sum over the three lowest branches, isotope scattering (by Tamura's formula), relaxations, force constants and T-matrix", "steps": ["The defect's spin and starting structure were taken from a separate search of ours in VASP, among several structures.", "It was relaxed in r²SCAN in supercells of 64 and 216 sites, and from r²SCAN's structure in HSE06 and in PBEsol in 64, each at that method's own lattice constants, in a uniform background charge, with its spin held. Since one k-point can distort a defect in the small supercell, r²SCAN relaxed it there with 4 symmetric ones, and the force that one alone then leaves was taken out of the other two methods' relaxations. Its distances and stretching constants are given for the large supercell in r²SCAN, and for the small one in the other two. ", "In each of those, force constants were calculated for the guest and its first neighbours, and for any far-moved or spin-bearing atoms and their neighbours, by moves of ±0.02 Å, with symmetry used for equivalent atoms. In r²SCAN's small supercell that was done for the nearest 17 atoms, out to about the second neighbours, and every method takes the outer ones' part from there. HSE06 and PBEsol take the change from the small supercell to the large one from r²SCAN. Further out, to about 11 Å, the change in the force constants comes from the defect's strain and the pure crystal's third-order constants.", "Each phonon's rate of scattering is the T-matrix's, which holds to all orders for one defect in an endless crystal (after Mingo and others, 2010). It's averaged over the defect's orientations, multiplied by the concentration, and added to the phonon's other rates. A rate that is given for a frequency is a weighted mean over the phonons within about 12% of it, each scaled to it as the fourth power (or within about 20% and as the square, for the pure crystal's). So near a sharp resonance it can be far from the rate at that very frequency. Mass and bonds interfere, so their separate parts don't add up to the whole. A resonance here is a frequency at which one scattering channel's phase shift rises through an odd multiple of π/2, where that channel scatters as strongly as it can. It may be sharp or very broad, and is counted only if the shift goes on by at least 0.1π before it falls back. The shifts are found with the crystal's spectrum smoothed over about 0.2% of its highest frequency, so a resonance that needs a sharper feature of that spectrum, such as a flat band's edge, isn't counted. In 200 tests on coarser grids of frequencies and wavevectors, 96% gave the same result within 3%. In the others the lowest resonance moved by up to 60%, or was found on only one grid.", "The pure crystal was relaxed in each method, at 0 K and with no thermal expansion. HSE06's was relaxed in r²SCAN with the hybrid's change in the forces and stress added, as found in a supercell of 64 atoms.", "Its harmonic force constants come from moving each atom by ±0.02 Å, in r²SCAN in a supercell of 216 atoms. HSE06's and PBEsol's are those, plus the method's own difference from r²SCAN in 64 atoms. Each supercell has one k-point, away from Γ, and a cutoff of 420 eV. The dipoles' long-range part has VASP's Born charges in PBEsol, and the electronic permittivity in r²SCAN from our DFT code. It's multiplied by 0.99 in HSE06 and 0.89 in PBEsol, as fitted to their distant force constants.", "Its third- and fourth-order constants were fitted to the forces in small, randomly shaken supercells, in r²SCAN and in PBEsol. HSE06 has no fit of its own. It takes r²SCAN's, with the third order multiplied by 1.01, the ratio of the two methods' cubic forces in one shaken supercell.", "The conductivity is the lattice's alone, with three-phonon, four-phonon and natural isotope scattering, and is a mean over directions unless one is named. Relaxation times were summed over a mesh of 29,791 wavevectors, except in the three lowest branches, which our own script summed over 6,000 distinct ones that crowd towards Γ. There the three- and four-phonon rates are interpolated, with the three-phonon ones near Γ calculated on meshes two and four times as fine. For longer waves than were calculated, both are taken to fall as the square of the frequency. What the full solution of the Boltzmann equation adds to the relaxation times' result was taken from a mesh of 9,261 wavevectors, and the tunnelling between branches was added."], "known_error": "This method missed our pass mark against measurements at 300 K. For 11 impurities that give few free carriers, r²SCAN's added thermal resistivity is typically off by a factor of 1.6, either way, where the mark was 1.5. The worst three are off by 2.5 to 3, and the conductivity itself typically by 22%. Of 21 pairs of their samples that differ clearly, 15 are in the right order. A twelfth impurity gave no result. It's much worse for dopants that give free carriers. For five in Si, 3C-SiC and GaN, the measured added resistivity is typically four times r²SCAN's, and can be far more, probably because the carriers' own scattering is left out. So these values aren't those of a crystal with that many free carriers. The change in the force constants is cut off beyond the nearest atoms, in every method alike. Against r²SCAN's own forces for a frozen sound wave, on ten dopants, that put the bonds' part of the scattering off by about 10% in the middle of the acoustic band, and by a typical factor of 1.5 (2.7 at worst) at the lowest frequencies tested, either way. Against published calculations of 12 defects, r²SCAN's added resistivity is within 40% for nine. For three shallow dopants it's about two to four times smaller than theirs, which we haven't explained."}, "results": {"r²SCAN": {"mean_conductivity_at_300_K_without_free_carriers_W_per_m_K": {"pure": 99.9, "1e17 per cm³": 99.5, "1e18 per cm³": 96.2, "1e19 per cm³": 75.1, "1e20 per cm³": 34.0, "1e21 per cm³": 11.4}, "defects_per_cm3_that_lower_it_by": {"a tenth": 3e+18, "half": 3.9e+19}, "with_1e20_defects_per_cm3": {"fall_at_300_K_percent": 66, "added_thermal_resistivity_at_300_K_m_K_per_kW": 19, "conductivity_at_300_K_with_part_of_the_scattering_W_per_m_K": {"the change of mass alone": 99.6, "the change of the bonds alone": 33.8}, "other_conductivities_W_per_m_K": {"at 200 K": {"pure": 173, "with_defects": 45.9}, "at 400 K": {"pure": 68.4, "with_defects": 27.7}, "at 600 K": {"pure": 39.9, "with_defects": 20.5}, "with boundaries that limit free paths to 20 nm, at 300 K": {"pure": 9.52, "with_defects": 6.61}, "with boundaries that limit free paths to 100 nm, at 300 K": {"pure": 27.6, "with_defects": 13.1}, "with boundaries that limit free paths to 1000 nm, at 300 K": {"pure": 68.7, "with_defects": 22.7}}, "below_which_half_of_the_heat_is_carried_by_relaxation_times_at_300_K": {"frequency_THz": {"pure": 2.5}, "free_path_nm": {"pure": 350}}, "mean_scattering_rates_of_phonons_at_300_K_per_ns": {"0.5 THz": {"by_the_defects": 0.069, "by_their_mass_alone": 1.5e-05, "by_their_bonds_alone": 0.069, "in_the_pure_crystal": 1.0}, "1 THz": {"by_the_defects": 1.4, "by_their_mass_alone": 0.00026, "by_their_bonds_alone": 1.4, "in_the_pure_crystal": 3.3}, "1.5 THz": {"by_the_defects": 11, "by_their_mass_alone": 0.0016, "by_their_bonds_alone": 12, "in_the_pure_crystal": 4.8}, "2 THz": {"by_the_defects": 63, "by_their_mass_alone": 0.0075, "by_their_bonds_alone": 65, "in_the_pure_crystal": 7.1}, "3 THz": {"by_the_defects": 82, "by_their_mass_alone": 0.081, "by_their_bonds_alone": 83, "in_the_pure_crystal": 18}, "4 THz": {"by_the_defects": 81, "by_their_mass_alone": 0.094, "by_their_bonds_alone": 82, "in_the_pure_crystal": 54}}}, "lowest_resonance": "none up to 4.5 THz, below which over 90% of the pure crystal's heat is carried", "the_guest's_neighbours": [{"to": "1 Al", "distance_Å": 2.44, "stretching_constant_eV_per_Å2": 7.5}, {"to": "3 Al", "distance_Å": 2.52, "stretching_constant_eV_per_Å2": 3.1}], "As's_neighbours_in_the_pure_crystal": [{"to": "4 Al", "distance_Å": 2.46, "stretching_constant_eV_per_Å2": 5.8}], "principal_stiffnesses_against_moving_that_atom_alone_eV_per_Å2": {"Ge": [5.5, 5.5, 10.8], "As in the pure crystal": [11.1, 11.1, 11.1]}}, "HSE06": {"mean_conductivity_at_300_K_without_free_carriers_W_per_m_K": {"pure": 99.6, "1e17 per cm³": 99.1, "1e18 per cm³": 95.2, "1e19 per cm³": 72.4, "1e20 per cm³": 31.5, "1e21 per cm³": 10.4}, "defects_per_cm3_that_lower_it_by": {"a tenth": 2.5e+18, "half": 3.4e+19}, "with_1e20_defects_per_cm3": {"fall_at_300_K_percent": 68, "added_thermal_resistivity_at_300_K_m_K_per_kW": 22, "conductivity_at_300_K_with_part_of_the_scattering_W_per_m_K": {"the change of mass alone": 99.3, "the change of the bonds alone": 31.2}, "other_conductivities_W_per_m_K": {"at 200 K": {"pure": 173, "with_defects": 42.2}, "at 400 K": {"pure": 68.3, "with_defects": 25.9}, "at 600 K": {"pure": 40.2, "with_defects": 19.3}, "with boundaries that limit free paths to 20 nm, at 300 K": {"pure": 9.58, "with_defects": 6.47}, "with boundaries that limit free paths to 100 nm, at 300 K": {"pure": 27.6, "with_defects": 12.5}, "with boundaries that limit free paths to 1000 nm, at 300 K": {"pure": 68.2, "with_defects": 21.0}}, "below_which_half_of_the_heat_is_carried_by_relaxation_times_at_300_K": {"frequency_THz": {"pure": 2.5}, "free_path_nm": {"pure": 360}}, "mean_scattering_rates_of_phonons_at_300_K_per_ns": {"0.5 THz": {"by_the_defects": 0.079, "by_their_mass_alone": 1.5e-05, "by_their_bonds_alone": 0.079, "in_the_pure_crystal": 1.1}, "1 THz": {"by_the_defects": 1.8, "by_their_mass_alone": 0.00027, "by_their_bonds_alone": 1.8, "in_the_pure_crystal": 3.3}, "1.5 THz": {"by_the_defects": 17, "by_their_mass_alone": 0.0017, "by_their_bonds_alone": 17, "in_the_pure_crystal": 4.5}, "2 THz": {"by_the_defects": 110, "by_their_mass_alone": 0.0077, "by_their_bonds_alone": 110, "in_the_pure_crystal": 7.2}, "3 THz": {"by_the_defects": 85, "by_their_mass_alone": 0.084, "by_their_bonds_alone": 86, "in_the_pure_crystal": 19}, "4 THz": {"by_the_defects": 82, "by_their_mass_alone": 0.093, "by_their_bonds_alone": 83, "in_the_pure_crystal": 46}}}, "lowest_resonance": "none up to 4.5 THz, below which over 90% of the pure crystal's heat is carried", "the_guest's_neighbours": [{"to": "1 Al", "distance_Å": 2.51, "stretching_constant_eV_per_Å2": 5.9}, {"to": "3 Al", "distance_Å": 2.54, "stretching_constant_eV_per_Å2": 3.1}], "As's_neighbours_in_the_pure_crystal": [{"to": "4 Al", "distance_Å": 2.46, "stretching_constant_eV_per_Å2": 5.9}], "principal_stiffnesses_against_moving_that_atom_alone_eV_per_Å2": {"Ge": [4.4, 4.4, 10.8], "As in the pure crystal": [11.3, 11.3, 11.3]}}, "PBEsol": {"mean_conductivity_at_300_K_without_free_carriers_W_per_m_K": {"pure": 70.6, "1e17 per cm³": 70.5, "1e18 per cm³": 69.3, "1e19 per cm³": 60.3, "1e20 per cm³": 32.9, "1e21 per cm³": 11.7}, "defects_per_cm3_that_lower_it_by": {"a tenth": 6.3e+18, "half": 8.3e+19}, "with_1e20_defects_per_cm3": {"fall_at_300_K_percent": 53, "added_thermal_resistivity_at_300_K_m_K_per_kW": 16, "conductivity_at_300_K_with_part_of_the_scattering_W_per_m_K": {"the change of mass alone": 70.5, "the change of the bonds alone": 32.7}, "other_conductivities_W_per_m_K": {"at 200 K": {"pure": 122, "with_defects": 45.3}, "at 400 K": {"pure": 48.3, "with_defects": 26.2}, "at 600 K": {"pure": 28.2, "with_defects": 18.4}, "with boundaries that limit free paths to 20 nm, at 300 K": {"pure": 8.2, "with_defects": 6.01}, "with boundaries that limit free paths to 100 nm, at 300 K": {"pure": 21.5, "with_defects": 12.1}, "with boundaries that limit free paths to 1000 nm, at 300 K": {"pure": 47.8, "with_defects": 21.9}}, "below_which_half_of_the_heat_is_carried_by_relaxation_times_at_300_K": {"frequency_THz": {"pure": 2.1}, "free_path_nm": {"pure": 310}}, "mean_scattering_rates_of_phonons_at_300_K_per_ns": {"0.5 THz": {"by_the_defects": 0.074, "by_their_mass_alone": 1.9e-05, "by_their_bonds_alone": 0.074, "in_the_pure_crystal": 1.4}, "1 THz": {"by_the_defects": 1.5, "by_their_mass_alone": 0.00035, "by_their_bonds_alone": 1.5, "in_the_pure_crystal": 3.4}, "1.5 THz": {"by_the_defects": 11, "by_their_mass_alone": 0.0023, "by_their_bonds_alone": 11, "in_the_pure_crystal": 5.1}, "2 THz": {"by_the_defects": 64, "by_their_mass_alone": 0.014, "by_their_bonds_alone": 67, "in_the_pure_crystal": 14}, "3 THz": {"by_the_defects": 74, "by_their_mass_alone": 0.093, "by_their_bonds_alone": 74, "in_the_pure_crystal": 35}, "4 THz": {"by_the_defects": 70, "by_their_mass_alone": 0.1, "by_their_bonds_alone": 71, "in_the_pure_crystal": 43}}}, "lowest_resonance": "none up to 4.4 THz, below which over 90% of the pure crystal's heat is carried", "the_guest's_neighbours": [{"to": "3 Al", "distance_Å": 2.47, "stretching_constant_eV_per_Å2": 4.8}, {"to": "1 Al", "distance_Å": 2.5, "stretching_constant_eV_per_Å2": 5.6}], "As's_neighbours_in_the_pure_crystal": [{"to": "4 Al", "distance_Å": 2.46, "stretching_constant_eV_per_Å2": 5.8}], "principal_stiffnesses_against_moving_that_atom_alone_eV_per_Å2": {"Ge": [6.8, 6.8, 10.1], "As in the pure crystal": [10.4, 10.4, 10.4]}}}, "agreement": "At 300 K, 1e20 of these defects per cm³ lower the mean conductivity by 66% in r²SCAN, 68% in HSE06 and 53% in PBEsol. So the methods roughly agree on the added resistivity, whose largest value is 1.34 times the smallest. Beside that of the As that it replaces, the guest's mean stiffness is 35% lower in r²SCAN, 42% lower in HSE06 and 25% lower in PBEsol. In every method the change of the bonds alone scatters more than that of mass. None of them has a resonance in the range that was searched.", "structure": {"host": {"cell_in_Å": {"r²SCAN": {"a": 5.677}, "HSE06": {"a": 5.676}, "PBEsol": {"a": 5.682}}, "sites_in_r²SCAN": [["Al", "4a", 0.0, 0.0, 0.0], ["As", "4c", 0.25, 0.25, 0.25]], "starting_structure": "a measured one from the Crystallography Open Database"}, "the_guest's_place_in_r²SCAN_as_fractions_of_the_cell": [0.257, 0.257, 0.243], "nearby_atoms_in_r²SCAN_in_Å_from_the_guest_with_x_along_a_and_y_in_the_plane_of_a_and_b": [["Ge", 0.0, 0.0, 0.0], ["Al", 1.41, 1.41, -1.41], ["Al", -1.49, -1.49, -1.37], ["Al", 1.37, -1.49, 1.49], ["Al", -1.49, 1.37, 1.49], ["As", 2.83, 2.83, 0.02], ["As", -0.02, 2.83, -2.83], ["As", 2.83, -0.02, -2.83], ["As", -2.87, -0.03, -2.8], ["As", 2.8, -0.03, 2.87], ["As", 2.8, -2.87, 0.03], ["As", -0.03, -2.87, -2.8], ["As", -2.87, 2.8, 0.03], ["As", -0.03, 2.8, 2.87], ["As", -2.9, -2.9, 0.05], ["As", -0.05, -2.9, 2.9], ["As", -2.9, -0.05, 2.9]]}, "notes": {"on all the methods": ["These values are for this defect alone, spread at random, with no clusters or precipitates. The higher concentrations may be far more than the crystal can dissolve.", "A charged defect comes with free carriers or with other defects that balance its charge, and their own scattering is left out, as is any heat that carriers conduct. For a shallow dopant, the free carriers can scatter more than the dopant does.", "The charge's pull on the ions is included only within the supercell. In 16 tests in r²SCAN, carrying it on to 11 Å by Coulomb's law typically raised the added resistivity by about 10% (from −4 to +21%), so it's probably a little low here, unless other charges screen that pull. The rates at the lowest frequencies typically rose by half, and at most nearly threefold, while some others fell. In 56 more tests it moved the lowest resonance by over 10% in about a tenth, and at most by a factor of two.", "Scattering by the defect's spin, or by its hopping between equivalent distortions, is left out.", "Spin–orbit coupling is left out.", "In r²SCAN, the added resistivity at 1e20 per cm³ changes by 1.1% without the finest mesh of wavevectors, by relaxation times, and by 7% if the second neighbours' own force constants come from the strain alone.", "The pure crystal's own force constants and scattering rates were calculated once beforehand, in 100 core-hours, which the runs below leave out.", "VASP prints its BRMIX warning once in a charged cell's first, rough run, since that starts from neutral atoms' density. That one is harmless."], "on r²SCAN": ["Its highest filled level lies only 0.25 eV below the lowest empty one of that spin. The force constants are sensitive to that gap, and phonons may also scatter by exciting the electrons, which is left out."], "on PBEsol": ["Its highest filled level lies only 0.34 eV below the lowest empty one of that spin. The force constants are sensitive to that gap, and phonons may also scatter by exciting the electrons, which is left out."]}, "run_times": ["r²SCAN relaxation in VASP, 2 runs (64 to 216 atoms): 643 to 1,625 s each on 32 vCPUs (Intel Xeon).", "r²SCAN relaxation in VASP (64 atoms): 117 s on 16 vCPUs (AMD EPYC).", "r²SCAN force constants in VASP, 2 runs (64 atoms): 446 to 1,849 s each on 16 vCPUs (AMD EPYC, Intel Xeon).", "the change in the force constants, and the supercell's stability, 4 runs: 1 to 2 s each on 4 vCPUs (AMD EPYC, Intel Xeon).", "r²SCAN force constants in VASP, 3 runs (216 atoms): 1,963 to 3,012 s each on 32 vCPUs (AMD EPYC, Intel Xeon).", "the T-matrix, and the Boltzmann equation in phono3py, 3 runs: 350 to 424 s each on 16 vCPUs (AMD EPYC).", "the scattering's phase shifts, for any resonances, 3 runs: 62 to 102 s each on 16 vCPUs (AMD EPYC, Intel Xeon).", "HSE06 relaxation in VASP (64 atoms): 713 s on 16 vCPUs (Intel Xeon).", "HSE06 single point, with the orbitals' phases, in VASP (64 atoms): 326 s on 16 vCPUs (Intel Xeon).", "HSE06 force constants in VASP, 3 runs (64 atoms): 1,115 to 1,293 s each on 16 vCPUs (AMD EPYC, Intel Xeon).", "PBEsol relaxation in VASP (64 atoms): 144 s on 16 vCPUs (AMD EPYC).", "PBEsol force constants in VASP (64 atoms): 368 s on 16 vCPUs (Intel Xeon)."]}